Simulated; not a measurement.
{"material": "amorphous Hf₈₃Ti₉Ta₈ oxide", "nominal_atomic_percent": {"Hf": 27.3, "O": 67.11, "Ta": 2.63, "Ti": 2.96}, "how_its_cells_were_made": "The learned potential PET-MAD-S 1.6 cooled 6 melts of about 99 atoms (starting temperature 4000 to 4400 K) at 88 to 290 K/ps, with its pressure corrected to DFT's, to 45% of their starting temperature, and then to 300 K in a few ps. VASP, in r²SCAN+rVV10 without spin, then relaxed each glass's atoms and volume at 0 K. Springs kept the hot anions from pairing. So fast a quench leaves more disorder than a real glass has, and the composition may really crystallise or unmix.", "cell": "Number 2 of 6. One cell's values scatter about the glass's.", "atoms_in_the_cell": {"Hf": 27, "O": 68, "Ta": 4, "Ti": 2}, "structure": {"method": "A learned potential's quench, last relaxed in r²SCAN+rVV10 by our DFT code.", "cubic_cell_side_angstrom": 10.671, "positions_angstrom": {"Hf": [[7.88, 10.14, 0.68], [10.09, 1.34, 9.93], [2.71, 4.91, 6.7], [4.48, 8.39, 6.88], [0.27, 1.88, 4.5], [4.51, 0.27, 4.57], [1.09, 7.11, 1.3], [2.52, 1.59, 7.11], [10.0, 3.52, 7.32], [0.67, 4.43, 10.14], [8.64, 6.39, 1.82], [5.18, 2.66, 2.19], [2.6, 4.64, 2.74], [10.03, 8.01, 9.4], [2.35, 10.03, 9.55], [5.99, 3.58, 7.11], [9.08, 3.23, 1.62], [0.78, 9.25, 6.65], [2.64, 7.71, 4.18], [5.11, 5.61, 4.46], [10.16, 6.01, 4.72], [2.72, 7.03, 9.31], [5.48, 6.7, 1.27], [4.21, 4.32, 10.24], [10.44, 9.43, 3.56], [1.93, 1.51, 1.64], [7.9, 4.94, 9.39]], "O": [[1.45, 3.01, 3.29], [5.84, 4.46, 8.97], [2.81, 1.03, 5.29], [1.26, 0.19, 7.89], [2.24, 8.36, 0.22], [7.78, 9.76, 7.29], [5.93, 1.69, 3.98], [7.24, 5.74, 0.54], [7.91, 4.05, 7.54], [1.09, 0.47, 0.04], [9.12, 4.9, 3.26], [6.73, 4.24, 5.0], [9.2, 7.58, 3.46], [7.32, 8.19, 1.37], [1.07, 6.06, 3.16], [5.96, 1.82, 8.31], [4.41, 6.35, 10.21], [5.88, 9.78, 3.32], [6.14, 7.4, 7.42], [7.47, 8.55, 5.24], [6.58, 6.65, 3.17], [3.51, 9.45, 3.43], [9.89, 7.76, 0.87], [9.11, 1.55, 8.09], [4.81, 8.54, 0.94], [8.31, 7.02, 8.92], [0.51, 7.9, 5.02], [3.6, 0.21, 0.39], [4.59, 7.5, 5.03], [1.0, 2.61, 6.32], [9.23, 2.05, 3.33], [9.92, 5.12, 0.88], [0.71, 0.51, 2.93], [3.02, 6.75, 7.34], [9.92, 4.94, 8.76], [3.73, 3.17, 7.25], [3.63, 0.82, 8.74], [5.27, 2.54, 0.03], [9.35, 3.02, 5.45], [0.75, 6.55, 9.9], [0.55, 5.09, 6.25], [5.03, 4.68, 1.35], [8.66, 6.38, 5.98], [0.32, 2.74, 0.8], [8.58, 9.92, 2.77], [2.13, 5.37, 0.86], [3.09, 3.12, 1.13], [4.34, 3.88, 3.59], [3.84, 6.54, 2.71], [0.6, 2.78, 8.89], [5.06, 10.2, 6.31], [4.84, 5.11, 6.37], [7.13, 1.84, 6.13], [2.51, 4.8, 9.01], [9.82, 8.34, 7.38], [8.83, 1.19, 0.85], [9.42, 9.9, 9.95], [2.87, 5.54, 4.79], [6.01, 0.39, 1.13], [3.82, 8.78, 8.78], [8.57, 3.28, 10.3], [7.16, 3.19, 2.44], [3.8, 1.16, 2.68], [2.62, 8.9, 5.93], [10.58, 10.56, 5.28], [6.85, 10.56, 9.53], [1.24, 8.53, 8.58], [1.31, 8.56, 2.7]], "Ta": [[7.62, 2.71, 4.4], [7.28, 8.57, 3.44], [7.92, 7.79, 7.01], [5.23, 0.88, 9.89]], "Ti": [[7.48, 0.76, 7.67], [4.47, 9.96, 1.86]]}}, "density": {"method": "The volume that VASP's r²SCAN+rVV10 gave after the learned potential's quench.", "known_error": "It was 4% from the measured density (root mean square) in 45 oxide glasses and dense films.", "g_per_cm3": 9.19}, "thermal_conductivity": {"method": "Calculated by the harmonic theory of Allen and Feldman, in r²SCAN+rVV10 without spin, by our plane-wave PAW DFT code. That relaxed the cell's atoms again at its volume, to 0.003 eV/Å, and found its force constants by perturbation theory, at 500 eV and Γ. They were interpolated to 4×4×4 wavevectors, with the long-ranged forces of the Born charges. A mode's diffusivity sums its couplings to the others by the heat flux, and we gave that sum's delta function a Gaussian's standard deviation of 1.2 meV, which is four spacings of the lower half of the modes. The modes have Bose–Einstein statistics, and the structure is frozen at every temperature. Anharmonicity, the long free paths of sound waves, any electrons' heat and a film's interfaces are left out.", "known_error": "It usually reads low, and it failed its check on films. For about 55 bulk oxide glasses at room temperature, it gave a median 0.8 of the measured value, and 0.65 to 1.1 for eight in ten. About a quarter of those were measured as diffusivities, which we multiplied by our own heat capacities. For 19 oxide and nitride films the median was 0.8 too, but that range was 0.5 to 1.6, and it predicted the changes between one laboratory's films no better than assuming none. In–Zn and In–Ga–Zn oxides read 0.45 to 0.75, and no oxide of Hf or Zr could be checked. Other temperatures are nearly unchecked, and the cold values can be much lower still, as Si₃N₄'s was at 100 K.", "cautions": ["Some of these results are doubtful; see the notes after them."], "at_300_k_w_per_m_k": 0.864, "along_x_y_and_z_at_300_k_w_per_m_k": [0.829, 0.858, 0.906], "by_temperature_w_per_m_k": {"100 K": 0.413, "150 K": 0.574, "200 K": 0.701, "250 K": 0.796, "300 K": 0.864, "400 K": 0.951, "500 K": 1.0, "600 K": 1.03}, "notes_on_the_results": {"cautions": ["In this cell, some interpolated modes away from Γ are imaginary, and are left out."]}}, "dielectric_response": {"method": "Perturbation theory in r²SCAN+rVV10 by our DFT code, on a shifted 2×2×2 mesh, with the ions' part from the harmonic modes at Γ. One soft mode can dominate that part in a cell.", "known_error": "These weren't themselves checked against measurements. In 356 oxide cells both constants were a median 2% above those of a method in VASP, whose static constant erred by about 25% against measured oxides. That one was 1.6 to 1.8 times too high for five of nine films with much La or Zr, and only 0.4 to 0.6 of the four highest measured constants, those of Nb₂O₅, SrTa₂O₆, LaLuO₃ and a bismuth borate.", "electronic_dielectric_constant": 4.55, "static_dielectric_constant": 19.0, "mean_born_charges_e": {"Hf": 5.06, "O": -2.51, "Ta": 6.05, "Ti": 4.76}}, "notes_on_the_results": {"remarks": ["1 of the 6 melts showed Bragg peaks at first, and ended amorphous only when cooled again, faster."]}, "run_times": ["r²SCAN+rVV10 relaxation, perturbation theory with a field and Allen–Feldman sums in our DFT code (101 atoms): 783 s on 16 vCPUs (AMD EPYC)."]}